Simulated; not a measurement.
{"formula": "ScMn6As4", "space_group": "P-6m2", "property": "electric field gradients and quadrupole couplings", "method": {"name": "r²SCAN", "program": "dft", "known_error": "In our tests on 74 crystals, none a known magnet or with a U, 83 quadrupole couplings lay typically 10% from the measured ones, but small ones can be far off, and in four salts with nearly degenerate d orbitals Fe's Mössbauer splittings were mostly 1.6 to 3 times too large."}, "notes": ["The gradients are for atoms at rest. Vzz is the tensor's principal value of largest size. A coupling is the size of eQVzz/h, for the isotope's tabulated quadrupole moment Q (Stone, IAEA, INDC(NDS)-0833, 2021). A site's number counts its element's sites in the structure's order.", "The remaining notes are on the crystal's structure and ground state.", "r²SCAN can give a metal moments that are too large, or that the real one lacks, and can choose the wrong order.", "r²SCAN's large moments on Mn made several metals' volumes over 5% too large in our tests."], "caution": "Some of these results are doubtful; see the notes after them.", "structure": {"cell": {"a": 7.456, "c": 3.704}, "sites": [["Sc", "1a", 0, 0, 0], ["Mn", "3j", 0.5372, 0.4628, 0], ["Mn", "3k", 0.2021, 0.7979, 0.5], ["As", "1c", "1/3", "2/3", 0], ["As", "3k", 0.8273, 0.1727, 0.5]], "relaxed_in": "r²SCAN", "starting_structure": "a guess, made by putting other elements into a known structure and scaling its cell"}, "values": {"sites": {"Sc": {"Vzz_1e21_V_per_m2": -0.43, "asymmetry": 0.7, "isotope": "45Sc", "quadrupole_coupling_size_MHz": 2.3, "highest_NQR_line_MHz": 0.467}, "Mn1": {"Vzz_1e21_V_per_m2": 0.99, "asymmetry": 0.63, "isotope": "55Mn", "quadrupole_coupling_size_MHz": 7.87, "highest_NQR_line_MHz": 2.21}, "Mn2": {"Vzz_1e21_V_per_m2": -2.2, "asymmetry": 0.78, "isotope": "55Mn", "quadrupole_coupling_size_MHz": 17.5, "highest_NQR_line_MHz": 4.81}, "As1": {"Vzz_1e21_V_per_m2": -5.56, "asymmetry": 0.98, "isotope": "75As", "quadrupole_coupling_size_MHz": 41.8, "highest_NQR_line_MHz": 24.1}, "As2": {"Vzz_1e21_V_per_m2": -2.89, "asymmetry": 0.35, "Vzz_axis": "at right angles to c", "isotope": "75As", "quadrupole_coupling_size_MHz": 21.7, "highest_NQR_line_MHz": 11.1}}}, "ground_state": {"method": "r²SCAN", "program": "dft", "energy_above_hull_meV_per_atom": 59, "magnetic_order": "ferrimagnetic"}, "notes_on_the_results": {"notes": ["By Löwdin's projections, As1's p orbital along the axis of Vzz holds 1.45 electrons, and the two across it 1.43 each on average; As2's p orbital along the axis of Vzz holds 1.42 electrons, and the two across it 1.41 each on average. These counts move charge from anions to cations, so they compare only between sites with like neighbours, and to about 0.03 electron. In our tests an imbalance of under 0.2 electron followed the gradient poorly.", "At Sc, Mn1 and Mn2, a coarser mesh of k-points may change the gradient by up to a quarter, or by 0.04 × 10²¹ V/m² where it is small.", "The gradients are those of the magnetic state, whose order, uneven filling of the orbitals or slight distortion can give a site a gradient or an asymmetry that the structure's symmetry forbids. Where it makes a site's atoms differ, the largest is given. Vzz runs from −2.89 to −2.04 at As2, from +0.91 to +0.99 at Mn1 and from −2.20 to −0.89 at Mn2. An NQR line leaves out the hyperfine field of that order, which would split it.", "Where the asymmetry is near 1, Vzz's sign and axis say little.", "The remaining notes are on the crystal's structure and ground state.", "A non-collinear magnetic order, of which none was calculated, is likely to be lower.", "In its magnetic order, a distortion strains the crystal by up to 0.2% and shifts atoms by up to 0.09 Å, which is averaged out in the structure that is given."]}, "run_times": {"this_property": ["r²SCAN single point with electric field gradients, 2 runs (11 atoms, spin-polarised): 58 s (540 k-points) and 2.1 min (1,120 k-points) on 16 vCPUs (AMD EPYC).", "r²SCAN single point (11 atoms, 540 k-points, spin-polarised): 83 s on 16 vCPUs (AMD EPYC).", "Together these used 72 vCPU-minutes."]}}